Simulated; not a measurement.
{"formula": "BaPuO2(TeO3)2", "space_group": "C2/m", "property": "refractive index and optical absorption", "method": {"name": "r²SCAN+rVV10 by independent particles, moved to HSE06's gap, without excitons, local fields, phonons or spin–orbit coupling", "program": "dft", "known_error": "We have no test on magnets, and in our tests on 54 other crystals with direct gaps over 1.2 eV, it missed the refractive index measured below the gap by 3% on average."}, "notes": ["In a magnet one shift for all transitions is crude, and those within an ion's own shell, which colour many such crystals, are missing. Local fields would lower the index and the absorption most for light polarised perpendicular to its layers. In our tests on four layered semiconductors, that index less the one within the layers was 0.2 to 0.6 too high, so a large birefringence may be half the real one, and a small one many times too small or of the wrong sign. With Pu, spin–orbit coupling could lower the edge by anything from almost nothing to about 1.2 eV, and no value from this spectrum is corrected for that. If p, d or f levels of Pu and Te form a band edge, spin–orbit coupling mixes them, which can brighten a weak or forbidden transition, though not one that parity forbids, and can shrink the spread between polarisations. r²SCAN+rVV10 misplaces the f levels of Pu, so the transitions from or to them are unreliable.", "Spin–orbit coupling, which is left out, splits a partly filled f shell, and may change the gap and this spectrum markedly.", "The onsets share the error of HSE06's gap. We have no test on such magnets, and in our tests on four magnetic dioxides of actinides HSE06 missed the measured gap by 0.3 eV on average.", "Coordinates of k are in the reciprocal axes of the conventional cell.", "The remaining notes are on the crystal's structure and ground state.", "A partly filled 5f shell has several states in r²SCAN, and a calculation can end in one that is up to 0.1 eV per atom above the lowest, with another gap and another ranking of the magnetic orders.", "r²SCAN puts the filled 5f levels of plutonium too high and the empty ones too low, so the real gap may be much wider than r²SCAN's, as it was by 1.5 to 2 eV in our tests of three dioxides.", "With spin–orbit coupling a gap in r²SCAN+rVV10 is usually too narrow, so it needn't be nearer the real one than the gap without.", "r²SCAN+rVV10 can choose the wrong magnetic order, or give one to a crystal that really has none."], "caution": "The crystal's structure or ground state is in some doubt; see the notes after the results.", "values": {"refractive_index_at_long_wavelengths": 2.01, "electronic_permittivity": 4.03, "refractive_index_at_589_nm": 2.07, "refractive_index_at_589_nm_by_polarisation": {"at 52° from a": 1.97, "along b": 2.1, "at 31° from c": 2.15}, "birefringence_at_long_wavelengths": 0.183, "birefringence_at_589_nm": 0.181, "abbe_number": 18, "onset_of_direct_absorption_at_1_per_μm_eV": 2.92, "onset_above_band_gap_eV": 0.09, "onset_of_direct_absorption_at_10_per_μm_eV": 3.85, "direct_absorption_at_589_nm_per_μm": 0, "efficiency_of_an_ideal_solar_cell_0.5_μm_thick_by_direct_absorption_percent": 4.5}, "structure": {"cell": {"a": 13.401, "b": 5.672, "c": 5.662, "beta": 111.39}, "sites": [["Ba", "2a", 0, 0, 0], ["Pu", "2d", 0, 0.5, 0.5], ["Te", "4i", 0.2142, 0, 0.713], ["O", "4i", 0.1854, 0, 0.3702], ["O", "4i", 0.4383, 0, 0.7314], ["O", "8j", 0.1146, 0.2309, 0.7356]], "relaxed_in": "r²SCAN+rVV10", "starting_structure": "a calculated one from the Alexandria database"}, "ground_state": {"method": "r²SCAN+rVV10", "program": "dft", "energy_above_hull_meV_per_atom": 109, "magnetic_order": "ferromagnetic", "kind_of_order_is_decided_in_this_method": false}, "notes_on_the_results": {"notes": ["Every transition is moved up by 1.39 eV, which makes the least direct gap 2.87 eV, as in HSE06. The band gap in HSE06 is 2.82 eV, and without phonons nothing is absorbed between the two.", "The transition across r²SCAN+rVV10's least direct gap, at a point near k = (0.1, 0.48, −0.33), is forbidden or nearly so: its Kane energy 2|p|²/m is under 0.01 eV. The first transition at that point whose mean Kane energy is 1 eV or more lies 3.05 eV higher.", "Some polarisation reaches 1 per μm at 2.88 eV, and at 3.38 eV all of them do, a spread of 0.50 eV. The first polarisation lies along b and the last at 32° from c, 90° apart. In between, the strongest absorption falls back to 0.35 per μm, at 3.23 eV.", "Up to 10 eV, the mean ε₂, smoothed by 0.1 eV, has peaks of 0.31 at 3.1 eV, 1.4 at 3.9 eV, 1.7 at 4.8 eV and 4.5 at 7.6 eV.", "Sunlight (AM1.5G) offers 2.9 mA/cm² above the band gap of 2.82 eV, of which a film 500 nm thick on a mirror, with no reflection at its front, absorbs 1.9. With only the radiative loss of a perfect absorber with that gap, a film's efficiency would be 4.5%.", "The remaining notes are on the crystal's structure and ground state.", "The ground state's moments on plutonium are the spins alone, without the orbital moments that spin–orbit coupling brings. The real moments on plutonium, and their order, may be quite different, or they may vanish.", "The magnetic order is undecided, since the lowest states are too close to rank with confidence."]}, "run_times": {"this_property": ["HSE06 single point with band energies, 2 runs (12 atoms, 42 k-points, bands at 7 k-points, spin-polarised): 2.7 to 5.5 min each on 16 vCPUs (Intel Xeon).", "PBEsol+U single point, with its SCF unconverged (12 atoms, 15 k-points, spin-polarised): 29 s on 4 vCPUs (Intel Xeon).", "PBEsol+U single point, 2 runs (12 atoms, 15 k-points, spin-polarised): 8 to 45 s each on 4 vCPUs (Intel Xeon).", "PBEsol+U search for the lowest filling of the orbitals (12 atoms, 15 k-points, spin-polarised, light settings): 99 s on 4 vCPUs (Intel Xeon).", "r²SCAN+rVV10 single point with independent-particle optics, 2 runs (12 atoms, 240 k-points, spin-polarised): 43 s (1 k-point for the optics, 34 empty bands) and 5.9 min (58 empty bands, k·p interpolation between the k-points) on 16 vCPUs (Intel Xeon).", "Together these used 4.2 vCPU-hours."]}}